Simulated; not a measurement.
{"formula": "ZnGeP2", "space_group": "I-42d", "property": "relaxed structure and ground state", "method": {"name": "optB88-vdW", "program": "VASP 6.6.1", "in_general": "The crystal is relaxed with density functional theory in VASP, a plane-wave PAW code, using optB88-vdW, a nonlocal van der Waals functional, with spin. DFT starts from a learned potential's guess (PET-MAD or PET-OMat) where that lies near the starting structure, and from the starting structure too where the guess goes far. A few collinear magnetic orders are tried wherever a moment survives, and the relaxation keeps the starting symmetry unless such an order lowers it. All this is at 0 K, for perfectly ordered crystals, without zero-point energy, spin–orbit coupling or a Hubbard U. VASP gives the energies, forces and stresses, and our own optimiser moves the atoms and the cell, with the stress corrected for the finite cutoff."}, "structure": {"cell": {"a": 5.497, "c": 10.835}, "sites": [["Zn", "4a", 0, 0, 0], ["Ge", "4b", 0, 0, 0.5], ["P", "8d", 0.253, 0.25, 0.125]], "relaxed_in": "optB88-vdW", "starting_structure": "a measured one from the Crystallography Open Database", "before_relaxation": {"space_group": "I-42d", "cell": {"a": 5.46, "c": 10.76}, "sites": [["Zn", "4a", 0, 0, 0], ["Ge", "4b", 0, 0, 0.5], ["P", "8d", 0.264, 0.25, 0.125]]}}, "values": {"volume_Å3_per_atom": 20.46, "density_g_per_cm3": 4.06, "formation_energy_eV_per_atom": -0.237, "band_gap_eV": 1.09, "least_direct_gap_eV": 1.09, "magnetic_order": "none"}, "measured": ["Measured at an unlisted temperature: a = 5.460 Å and c = 10.760 Å (Pfister, Acta Crystallographica 11, 221, 1958; COD 2310649). The relaxed volume is 2.1% larger. In the measured cell, the relaxed fractional coordinates put every atom within 0.06 Å of its measured place."], "notes_on_the_results": {"notes": ["Relaxed ZnGeP₂: space group I-42d, 8 atoms in the primitive cell, 20.46 Å³ per atom, 4.06 g/cm³", "Neighbours: Zn has 4 P at 2.38 Å [ZnP₄ tetrahedron]. Ge has 4 P at 2.36 Å [GeP₄ tetrahedron]. P has 2 Ge at 2.36 Å and 2 Zn at 2.38 Å. The shortest Zn–Zn distance is 3.86 Å, Zn–Ge 3.86 Å and Ge–Ge 3.86 Å.", "Formation energy: −0.237 eV per atom, from hcp Zn (space group P6_3/mmc), Ge (space group Fd-3m) and black P (space group Cmce; measured enthalpies start from red P or else from white P, which lies higher).", "Magnetism: no moments survive from a start with parallel spins.", "Band gap (optB88-vdW): 1.09 eV, direct, at Γ."]}, "run_times": {"this_calculation": ["VASP, optB88-vdW single point, 2 runs (8 atoms): 19 s (32 k-points, spin-polarised, light settings) and 31 s (147 k-points) on 16 vCPUs (AMD EPYC).", "The learned potential PET-OMat, finite-difference Hessian to precondition DFT's relaxation (8 atoms): 8 s on 4 vCPUs (AMD EPYC).", "VASP, optB88-vdW relaxation (8 atoms, 32 k-points, 3 steps): 56 s on 16 vCPUs (AMD EPYC).", "VASP, optB88-vdW single point with band energies (8 atoms, 75 k-points, bands at 86 k-points): 67 s on 16 vCPUs (AMD EPYC).", "Together these used 47 vCPU-minutes."]}}